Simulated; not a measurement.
{"formula": "In3ZrS6", "space_group": "P2_1/m", "property": "band gap", "method": {"name": "HSE06, without phonons or spin–orbit coupling, but for the values that name the coupling", "program": "dft", "known_error": "In our tests HSE06 closed several narrow gaps, of up to 0.3 eV, and an optical one of 0.75 eV. A zero can also be false where the real crystal has a lower symmetry."}, "notes": ["The calculation keeps the crystal's symmetry, so it could miss a gap that needs orbitals or charges to order, or atoms to pair.", "The change that spin–orbit coupling makes to the gap is from HSE06 made self-consistent with it."], "caution": "The crystal's structure or ground state is in some doubt; see the notes after the results.", "structure": {"cell": {"a": 11.398, "b": 3.765, "c": 12.12, "beta": 114.79}, "sites": [["In", "2e", 0.0776, 0.25, 0.4437], ["In", "2e", 0.6089, 0.25, 0.2946], ["In", "2e", 0.7892, 0.25, 0.7902], ["Zr", "2e", 0.3151, 0.25, 0.9794], ["S", "2e", 0.3225, 0.25, 0.552], ["S", "2e", 0.3612, 0.25, 0.2426], ["S", "2e", 0.5064, 0.25, 0.8997], ["S", "2e", 0.7572, 0.25, 0.1939], ["S", "2e", 0.8493, 0.25, 0.0093], ["S", "2e", 0.9486, 0.25, 0.7057]], "relaxed_in": "r²SCAN", "starting_structure": "a calculated one from the Alexandria database"}, "values": {"band_gap_eV": 0.0, "band_gap_with_spin_orbit_eV": 0.0}, "ground_state": {"method": "r²SCAN", "program": "dft", "energy_above_hull_meV_per_atom": 105, "band_gap_eV": 0.0, "magnetic_order": "none"}, "notes_on_the_results": {"notes": ["The valence and conduction bands overlap, by at least 0.08 eV.", "With the coupling, the valence and conduction bands overlap, by at least 0.07 eV.", "The remaining notes are on the crystal's structure and ground state.", "The ground state's bands, in r²SCAN, touch or overlap only slightly, and that functional can close a real gap."]}, "run_times": {"this_property": ["HSE06 single point with band energies (20 atoms, 48 k-points, bands at 8 k-points): 38 s on 32 vCPUs (AMD EPYC).", "r²SCAN+SOC single point with band energies (20 atoms, 70 k-points, with a search for the band edges over many further k-points): 32 s on 16 vCPUs (AMD EPYC).", "HSE06+SOC single point with band energies (20 atoms, 48 k-points, bands at 3 k-points): 8.8 min on 16 vCPUs (AMD EPYC).", "Together these used 2.8 vCPU-hours."]}}